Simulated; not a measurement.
{"formula": "BiCuF6", "space_group": "Fm-3m", "property": "altermagnetism and spin splitting", "method": {"name": "r²SCAN+U (U = 3 eV on Cu)", "program": "dft", "known_error": "Its classing of a given order agreed with a second analysis for all 137 antiferromagnets in our tests, so it is as sure as the calculated order and structure."}, "notes": ["In the calculated order, spins are opposed in half of the Cu–Cu pairs at 5.81 Å and in all at 8.22 Å. The real crystal's pattern can be another.", "The values leave out spin–orbit coupling.", "The remaining notes are on the crystal's structure and ground state.", "In our tests on five chlorides and bromides, the gap in r²SCAN with a U was up to 1.5 eV too narrow. We have tested no fluoride, whose gap may be several eV too narrow.", "r²SCAN+U can choose the wrong magnetic order, or give one to a crystal that really has none.", "Where Cu is beyond divalent, the gap and the moments can be false: r²SCAN with a U gave both to LaCuO₃, whose films are paramagnetic metals (Wang et al., arXiv:2504.07369, 2025)."], "caution": "The crystal's structure or ground state is in some doubt; see the notes after the results.", "values": {"is_altermagnet": false, "largest_spin_moment_within_a_sphere_μB": 1.14}, "structure": {"cell": {"a": 8.22}, "sites": [["Bi", "4a", 0, 0, 0], ["Cu", "4b", 0.5, 0.5, 0.5], ["F", "24e", 0.269, 0, 0]], "relaxed_in": "r²SCAN+U (U = 3 eV on Cu)", "starting_structure": "a calculated one from the Open Quantum Materials Database"}, "ground_state": {"method": "r²SCAN+U", "program": "dft", "energy_above_hull_meV_per_atom": 49, "magnetic_order": "antiferromagnetic"}, "notes_on_the_results": {"notes": ["It isn't an altermagnet, since a translation takes one spin's atoms to the other's, which makes the two spins' bands the same at every k-point.", "The remaining notes are on the crystal's structure and ground state.", "Against the structure on which the magnetic orders were first compared, the lowest one's relaxation strains the crystal by up to 1.4% and shifts atoms by up to 0.09 Å."]}}